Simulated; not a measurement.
{"formula": "Mg5Ag2In", "space_group": "I4/mcm", "property": "orbital make-up of the electronic states", "method": {"name": "r²SCAN, with Löwdin's projections of the states", "program": "our DFT code", "known_error": "In our tests on 61 crystals, our DFT code and VASP agreed within 0.05 eV on a centre and 1 point on a share nine times in ten, but another choice of orbitals often changes a share by 10 to 60% of itself, and typically moves a centre by 0.1 eV, or by 0.3 for an early metal's d and 0.7 for a metal's p."}, "notes": ["Our DFT code projects the states on free atoms' orbitals, made orthogonal by Löwdin's method, and our own script averages over energy, so counts and shares are approximate.", "A shell's centre is the mean energy of the middle 80% of its filled states, over all its element's atoms, and its marks are the means around their 10% and 90% points. Its count includes its share of the bonds, so a formally empty shell has one too.", "Energies are from the Fermi level, and states are counted down to −12 eV, or −17 for In 5s and In 5p. A shell may have gaps between its marks, so its centre is a mean and needn't be a level. Weight in a distant band can pull a mark far out, and the centre too.", "Densities of states are of both spins, and are converged to about 5%, except beside narrow peaks and in dips. Those at the Fermi level are averaged over about 0.1 eV, so beside a steep edge they take in its tail.", "These states are calculated without spin–orbit coupling, which would split In 5p."], "caution": "Some of these results are doubtful; see the notes after them.", "values": {"filled_shells": {"Ag 4d": {"electrons_per_atom": 9.9, "centre_eV": -5.58, "lower_mark_eV": -6.2, "upper_mark_eV": -5.0}, "In 5s": {"electrons_per_atom": 1.7, "centre_eV": -5.83, "lower_mark_eV": -7.7, "upper_mark_eV": -2.2}, "In 5p": {"electrons_per_atom": 3.7, "centre_eV": -2.49, "lower_mark_eV": -5.2, "upper_mark_eV": -0.6}}, "states_at_the_fermi_level_per_eV_per_atom": 0.26, "mean_states_per_eV_per_atom_in_ranges_from_the_fermi_level": {"−1.5 to 0 eV": 0.32, "−0.3 to 0 eV": 0.26, "0 to 0.3 eV": 0.33, "0 to 1.5 eV": 0.37}, "shares_at_the_fermi_level_percent": {"In 5p": 19, "In 5s": 3, "Ag 4d": 2, "the rest": 76}, "states_at_the_fermi_level_per_eV_per_atom_of_its_element": {"Ag 4d": 0.02, "In 5s": 0.064, "In 5p": 0.41}}, "structure": {"cell": {"a": 7.337, "c": 12.493}, "sites": [["Mg", "4c", 0, 0, 0], ["Mg", "16l", 0.1586, 0.6586, 0.1468], ["Ag", "8h", 0.3639, 0.8639, 0], ["In", "4a", 0, 0, 0.25]], "relaxed_in": "r²SCAN", "starting_structure": "a calculated one from the Alexandria database"}, "ground_state": {"method": "r²SCAN", "program": "our DFT code", "energy_above_hull_meV_per_atom": 49, "magnetic_order": "none"}, "notes_on_the_results": {"notes": ["Within 1.5 eV of the Fermi level the density of states, per eV and atom and averaged over about 0.1 eV, is highest (0.42) at +1.05 eV. Within 1.5 eV of the Fermi level it is lowest (0.25) at −0.15 eV.", "The rest of the states lies in shells that aren't named, such as most elements' outer s, or in no orbital, as between the atoms. At the Fermi level it is so large that the named shells are a poor description. Most metals' empty p shells aren't projected on, so their neighbours' counts and shares take in part of that weight."]}, "run_times": {"this_property": ["Our DFT code, r²SCAN single point with density of states (16 atoms, 6×6×6 k-mesh, 11×11×11 k-mesh for the density of states): 61 s on 16 vCPUs (Intel Xeon)."]}}